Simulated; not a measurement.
{"formula": "BiNbO4", "space_group": "Pnna", "property": "elastic stiffness", "method": {"name": "r²SCAN, from the stresses under strains of about 1% with the atoms relaxed, at 0 K", "program": "dft", "known_error": "In our tests of r²SCAN on semiconductors and insulators without moments, the bulk modulus was typically 6% from the measured one (167 crystals), and the shear modulus 4%, mostly too high (57)."}, "notes": ["The constants are the independent ones, in Voigt's notation, with x along a and y in the plane of a and b.", "The first three moduli are a polycrystal's, as Hill's means of Reuss's and Voigt's bounds, and they give the sound speeds and the Debye temperature. The hydrostatic bulk modulus is a single crystal's, in the limit of zero pressure. The minimum conductivity is Cahill's estimate of what vibrations alone would carry in the same solid fully disordered, at high temperature, and isn't the crystal's.", "An elastically stable crystal can still have unstable vibrations.", "The values leave out spin–orbit coupling.", "The remaining notes are on the crystal's structure and ground state.", "With spin–orbit coupling a gap in r²SCAN is usually too narrow, so it needn't be nearer the real one than the gap without."], "values": {"bulk_modulus_GPa": 88.3, "shear_modulus_GPa": 34.8, "young_modulus_GPa": 92.2, "poisson_ratio": 0.33, "elastically_stable": true, "elastic_constants_GPa": {"C11": 167, "C12": 38.3, "C13": 59.4, "C22": 161, "C23": 64.7, "C33": 142, "C44": 40.5, "C55": 18.7, "C66": 26.5}, "density_g_per_cm3": 7.24, "hydrostatic_bulk_modulus_GPa": 88.3, "bulk_modulus_bounds_GPa": [88.3, 88.3], "shear_modulus_bounds_GPa": [31.9, 37.7], "universal_anisotropy_index": 0.91, "bulk_over_shear_modulus": 2.54, "young_moduli_along_x_y_z_GPa": [141, 131, 104], "linear_compressibilities_along_x_y_z_per_TPa": [3.8, 3.83, 3.7], "longitudinal_sound_speed_km_per_s": 4.31, "transverse_sound_speed_km_per_s": 2.19, "mean_sound_speed_km_per_s": 2.46, "debye_temperature_K": 303, "minimum_lattice_thermal_conductivity_W_per_m_K": 0.83}, "measured": ["Measured on BiNbO4 (phase not stated): density 7.297 g/cm³ (from XRD lattice parameters)."], "structure": {"cell": {"a": 5.709, "b": 11.725, "c": 5.017}, "sites": [["Bi", "4c", 0.25, 0, 0.2183], ["Nb", "4d", 0.6514, 0.25, 0.25], ["O", "8e", 0.0826, 0.0985, 0.914], ["O", "8e", 0.1426, 0.6943, 0.0041]], "relaxed_in": "r²SCAN", "starting_structure": "a measured one from the Crystallography Open Database"}, "ground_state": {"method": "r²SCAN", "program": "dft", "energy_above_hull_meV_per_atom": 0, "magnetic_order": "none"}, "notes_on_the_results": {"notes": ["The remaining notes are on the crystal's structure and ground state.", "Without spin–orbit coupling, a wide gap in r²SCAN of an oxide of Bi is typically within about 10% of the measured edge of absorption."]}, "run_times": {"this_property": ["r²SCAN relaxation in a fixed cell for the elastic constants, 7 runs (24 atoms, 60 k-points): from 15 s (2 steps) to 74 s (9 steps) on 16 vCPUs, summing to 6.0 min."]}}